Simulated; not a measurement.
{"formula": "MoNi3Pt3", "space_group": "P6_3/m", "property": "plasma frequency and Fermi velocity", "method": {"name": "r²SCAN", "program": "The DFT code and BoltzTraP2 26.3.1", "known_error": "In our tests on 28 metals, its plasma frequencies missed the measured ones by 13% in the median and were mostly too high, most of all in the magnets Fe and FeSn, at 1.7 and 2.6 times the measured."}, "notes": ["BoltzTraP2 interpolated the bands from 2508 irreducible k-points. The sums over the Fermi surface are at 300 K, without spin–orbit coupling. The plasma frequency is Drude's, unscreened. All electrons are taken to have one mean free path λ, which isn't calculated. Correlations that make electrons heavier are left out."], "structure": {"cell": {"a": 7.057, "c": 4.316}, "sites": [["Mo", "2c", "1/3", "2/3", 0.25], ["Ni", "6h", 0.4878, 0.1065, 0.25], ["Pt", "6h", 0.052, 0.7961, 0.25]], "relaxed_in": "r²SCAN", "starting_structure": "a calculated one from the Alexandria database"}, "values": {"plasma_frequency_eV": 2.6, "rms_fermi_velocity_1e5_m_per_s": 2.27, "resistivity_times_mean_free_path_1e-16_ohm_m2": 18.3, "lowest_plasma_frequency_eV": 2.53, "highest_plasma_frequency_eV": 2.75, "resistivity_times_mean_free_path_along_best_axis_1e-16_ohm_m2": 17.0, "resistivity_times_mean_free_path_along_worst_axis_1e-16_ohm_m2": 18.9}, "ground_state": {"method": "r²SCAN", "program": "dft", "energy_above_hull_meV_per_atom": 118, "magnetic_order": "none"}, "notes_on_the_results": {"notes": ["The plasma frequency is 2.53 eV in the ab plane and 2.75 along c, with a root mean square of 2.60. On their own k-mesh, these sums have 0.67 states per eV and atom at the Fermi level.", "The resistivity times λ is 18.9 × 10⁻¹⁶ Ω m² in the ab plane and 17.0 along c, with a harmonic mean of 18.3."]}, "run_times": {"this_property": ["r²SCAN single point with band energies, 13 runs (14 atoms, 324 k-points): from 8 s (bands at 144 k-points) to 59 s (bands at 320 k-points) on 16 vCPUs, summing to 7.7 min.", "BoltzTraP2, band interpolation and Boltzmann transport, 5 runs (14 atoms, 11 bands): from 6 s (54 irreducible k-points) to 52 s (2,508 irreducible k-points) on 4 vCPUs (AMD EPYC), summing to 82 s.", "Together these used 2.1 vCPU-hours."]}}